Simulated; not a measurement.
{"formula": "Zr5In2Ge2", "space_group": "Cmce", "property": "plasma frequency and Fermi velocity", "method": {"name": "r²SCAN", "program": "The DFT code and BoltzTraP2 26.3.1", "known_error": "In our tests on 28 metals, its plasma frequencies missed the measured ones by 13% in the median and were mostly too high, most of all in the magnets Fe and FeSn, at 1.7 and 2.6 times the measured."}, "notes": ["BoltzTraP2 interpolated the bands from 654 irreducible k-points. The sums over the Fermi surface are at 300 K, without spin–orbit coupling. The plasma frequency is Drude's, unscreened. All electrons are taken to have one mean free path λ, which isn't calculated. Correlations that make electrons heavier are left out."], "values": {"plasma_frequency_eV": 2.4, "rms_fermi_velocity_1e5_m_per_s": 2.95, "resistivity_times_mean_free_path_1e-16_ohm_m2": 27.3, "lowest_plasma_frequency_eV": 1.28, "highest_plasma_frequency_eV": 2.87, "resistivity_times_mean_free_path_along_best_axis_1e-16_ohm_m2": 19.7, "resistivity_times_mean_free_path_along_worst_axis_1e-16_ohm_m2": 75.0}, "structure": {"cell": {"a": 14.421, "b": 7.339, "c": 7.292}, "sites": [["Zr", "4a", 0, 0, 0], ["Zr", "16g", 0.1234, 0.1762, 0.3254], ["In", "8d", 0.2163, 0, 0], ["Ge", "8f", 0, 0.1274, 0.6282]], "relaxed_in": "r²SCAN", "starting_structure": "a calculated one from the Alexandria database"}, "ground_state": {"method": "r²SCAN", "program": "dft", "energy_above_hull_meV_per_atom": 86, "magnetic_order": "none"}, "notes_on_the_results": {"notes": ["The plasma frequency is 2.87 eV along c, 2.72 along b and 1.28 along a, with a root mean square of 2.40. On their own k-mesh, these sums have 0.54 states per eV and atom at the Fermi level.", "The resistivity times λ is 19.7 × 10⁻¹⁶ Ω m² along c, 21.8 along b and 75.0 along a, with a harmonic mean of 27.3."]}, "run_times": {"this_property": ["r²SCAN single point with band energies, 7 runs (18 atoms, 128 k-points): from 25 s (bands at 42 k-points) to 2.1 min (bands at 320 k-points) on 16 vCPUs (Intel Xeon), summing to 8.0 min.", "BoltzTraP2, band interpolation and Boltzmann transport, 4 runs (18 atoms): from 2 s (8 bands, 42 irreducible k-points) to 5 s (9 bands, 654 irreducible k-points) on 4 vCPUs (AMD EPYC), summing to 13 s.", "Together these used 2.1 vCPU-hours."]}}